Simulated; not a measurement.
{"property": "core-level binding energies and their shifts (XPS)", "surface": "Ir(111), with a quarter layer of O in fcc hollows (2×2)", "species": "H2O2 (hydrogen peroxide), adsorbed whole. 1 of its O is bonded to 1 Ir of the surface. It donates 2 hydrogen bonds.", "structure_from": "r²SCAN+rVV10 in our DFT code relaxed it, after a search with a learned potential. It's the lowest structure found in which the adsorbate stays whole, but the search also met a lower product of a reaction. In that functional it lies at -1.01 eV from the clean slab and the free adsorbate.", "series": ["Core levels after adsorption of oxidants on Ir(111), with a quarter layer of O in fcc hollows (2×2), changing the oxidant", "Core levels after adsorption of H2O2 on metals with adsorbed O, changing the metal, with its usual cover of O"], "slab": "The slab was cut from the bulk crystal, with 4 atomic layers. The lowest 2 are held at the bulk's places. Here its cell has 64 Ir, 6 O and 2 H in all, on 1.02 nm², which makes 0.98 of the added species per nm².", "definition": "A binding energy is the energy that takes one electron out of that atom's core shell, with the other electrons relaxed and the nuclei held, as in the main line of an X-ray photoelectron spectrum (XPS). It counts from the Fermi level. For a shift from a gas, the clean face's work function is added. A shift is this line less the other, so that a positive one is a higher binding energy. Its initial-state part is the change in the depth of the shell's Kohn–Sham level without a hole, and its final-state part is the rest, which is negative where the hole is better screened. Satellites, multiplets and vibrations are left out.", "method": "Plane-wave PAW DFT in VASP 6.6.1, in r²SCAN, RPBE and PBEsol, all on that one structure, with a cutoff of 450 eV, real-space projectors, Gaussian smearing of 0.15 eV, a shifted 3×3 mesh, and the Coulomb kernel cut off across the vacuum. The PAW files are Ir, O and H. Each energy is the difference of two self-consistent total energies, with and without the hole (ΔSCF). The hole is spherical and has no spin, and the rest of the core is frozen. The runs have no spin. The electron goes to the Fermi level. Our own classical correction, for a charge and its mirror image with the calculated dipole, takes out the repulsion of the hole's periodic images. Charges are Bader's, from critic2, and count the hole's own. They're only a rough guide to a shift, since a hole makes its atom's basin swell, and the border between two atoms of one element moves easily. So a species' gain of Bader electrons overstates what the hole draws from the slab, most of all where its atom is bonded to the surface. A bond here is a distance within about 0.4 Å of the sum of two covalent radii.", "scale": "The calculation gives only differences, so each functional is made to match one measured line of each element, which no shift depends on: O 1s at 539.9 eV in H2O gas (as given by Ozaki et al., 2016); Ir 4f7/2 at 60.8 eV from the Fermi level in iridium (as given by the X-Ray Data Booklet).", "known_errors": "Our lab check was on faces of metals, clean and with atoms or small molecules. r²SCAN missed 19 measured shifts of the substrate's own top atoms by 0.07 eV on average, or 20% of their mean size (RPBE by 0.06 eV and PBEsol by 0.06 eV), and by 0.1 at most, and had the right sign in 15 of the 15 of 0.2 eV or more. It missed 34 binding energies by 0.20 eV on average, or 0.05% (RPBE by 0.26 eV and PBEsol by 0.27 eV), and by 0.7 at most. In a change of those from one species or surface to another it missed by 0.29 eV, or 23% of the changes' mean size. That met our own marks. On the molecules by which we chose the PAW files, r²SCAN's shifts differed on average from those of all-electron PySCF, whose whole core relaxes, by 0.03 eV for O (2%; 8 molecules; 0.05 eV in the final-state part alone). No all-electron calculation has tested the frozen core of Ir. In tests on Al, Cu or Ru, a line moved by 0.02 eV on average and 0.07 at most with the holes twice as far apart, at the same coverage (6 holes, in PBEsol); by 0.01 eV on average and 0.02 at most with a finer k-mesh (6 holes, in PBEsol); by 0.04 eV on average and 0.14 at most with a cutoff of 600 eV and exact projectors (6 holes, in r²SCAN). At the top of a tall species the holes' distance moved one by 0.11 eV. No thicker slab of a metal was tested. No shift of a surface species from a free molecule was checked against measurements, and such a one also has the error of the face's vacuum level. The lines are for this coverage, and include the field of the species in the other cells. In three PBEsol tests outside metals, a quarter of the coverage moved a line by 0.14 to 0.37 eV, or 14 to 27% of the species' change to the vacuum level. A line also depends on its structure: bonds 0.02 Å shorter moved one molecule's Hf 4f by 0.22 eV.", "substrate": {"about": "Its own lines are of a hole in a supercell of 64 atoms of the bulk crystal, at the slab's calculated lattice. The scales' crystals have lattices of their own, so even a pure metal's line can differ a little from the one that sets its scale.", "binding_energy_eV": {"Ir 4f7/2": {"r²SCAN": 60.81, "RPBE": 60.81, "PBEsol": 60.81}}, "clean_face's_work_function_eV": {"r²SCAN": 5.71, "RPBE": 5.47, "PBEsol": 5.73}, "work_function_with_the_species_in_r²SCAN_eV": 5.65}, "lines": [{"line": "O 1s", "atom": "O1", "which_is": "O in H2O2, bonded to H and O, and to Ir of the surface", "atoms_like_it_with_itself": 1, "bond_lengths_ang": {"H": [0.98], "O": [1.46], "surface Ir": [2.19]}, "hydrogen_bonds": ["donated to O, 2.29 Å from the H"], "height_over_the_clean_face's_outermost_heavy_atom_ang": 1.0, "binding_energy_eV": {"r²SCAN": 533.22, "RPBE": 533.14, "PBEsol": 533.21}, "shifts": [{"from": "free H2O2's O bonded to H and O", "eV": {"r²SCAN": -1.95, "RPBE": -2.24, "PBEsol": -2.03}, "initial-state_part_in_r²SCAN_eV": 2.4, "final-state_part_in_r²SCAN_eV": -4.35}], "in_r²SCAN": {"bader_charge_without_and_with_the_hole_e": [-0.67, -0.53], "species'_gain_of_bader_electrons_with_the_hole": 0.7, "correction_for_the_hole's_images_already_included_eV": -0.01}}, {"line": "O 1s", "atom": "O2", "which_is": "O in H2O2, bonded to H and O", "atoms_like_it_with_itself": 1, "bond_lengths_ang": {"H": [0.98], "O": [1.46]}, "hydrogen_bonds": ["donated to O, 1.86 Å from the H"], "height_over_the_clean_face's_outermost_heavy_atom_ang": 1.9, "binding_energy_eV": {"r²SCAN": 531.67, "RPBE": 531.59, "PBEsol": 531.61}, "shifts": [{"from": "free H2O2's O bonded to H and O", "eV": {"r²SCAN": -3.5, "RPBE": -3.78, "PBEsol": -3.62}, "initial-state_part_in_r²SCAN_eV": 1.05, "final-state_part_in_r²SCAN_eV": -4.55}], "in_r²SCAN": {"bader_charge_without_and_with_the_hole_e": [-0.61, -0.51], "species'_gain_of_bader_electrons_with_the_hole": 0.78, "correction_for_the_hole's_images_already_included_eV": -0.01}}, {"line": "Ir 4f7/2", "atom": "Ir3", "which_is": "surface Ir bonded to 9 Ir, and to O of the species", "atoms_like_it_with_itself": 1, "bond_lengths_ang": {"Ir": "2.70 to 2.73", "species O": [2.19]}, "height_over_the_clean_face's_outermost_heavy_atom_ang": -1.2, "binding_energy_eV": {"r²SCAN": 60.47, "RPBE": 60.46, "PBEsol": 60.48}, "shifts": [{"from": "the substrate's own line", "eV": {"r²SCAN": -0.34, "RPBE": -0.35, "PBEsol": -0.33}, "initial-state_part_in_r²SCAN_eV": -0.36, "final-state_part_in_r²SCAN_eV": 0.02}], "in_r²SCAN": {"bader_charge_without_and_with_the_hole_e": [0.11, -0.06], "correction_for_the_hole's_images_already_included_eV": 0.0}}], "agreement_of_the_functionals": {"shifts_whose_sign_they_agree_on": 3, "shifts_whose_sign_they_disagree_on": 0, "their_mean_span": "0.20 eV, or 10% of the shifts' mean size"}, "clean_face's_top_atoms'_binding_energies_in_r²SCAN_eV": ["O bonded to 3 Ir, 0.0 Å deep: 530.22", "Ir bonded to O and 9 Ir, 1.2 Å deep: 60.71", "Ir bonded to 9 Ir, 1.3 Å deep: 60.08", "Ir bonded to 12 Ir, 3.4 Å deep: 60.88"], "structure": {"about": "In Å, with z along the outward normal. The atoms with lines are numbered, and the rest of the species and the slab's nearest atoms follow.", "cell_ang": [[10.844, 0.0, 0.0], [-5.422, 9.391, 0.0], [0.0, 0.0, 20.0]], "atoms": ["O1 0.00 0.00 0.00", "O2 1.08 0.42 0.89", "Ir3 0.22 0.01 -2.18", "H -0.69 0.66 0.20", "H 1.68 0.90 0.29", "O 2.92 1.57 -0.94", "O -2.46 1.56 -0.94", "Ir 0.22 -1.54 -4.39", "Ir 1.57 0.79 -4.39", "Ir -1.13 0.79 -4.40", "Ir 2.95 -0.06 -2.18", "Ir 1.64 -2.31 -2.16", "Ir 1.52 2.41 -2.18", "Ir -1.20 -2.31 -2.17", "Ir -2.51 -0.06 -2.17", "Ir -1.08 2.41 -2.18", "O 0.22 -3.12 -0.96"]}, "run_times": ["the ground state of a slab in VASP, in PBEsol and then RPBE and then r²SCAN (72 atoms): 1,862 s on 16 vCPUs (AMD EPYC).", "a core hole of a slab in VASP, in PBEsol and then RPBE and then r²SCAN, 3 runs (72 atoms): 1,794 to 2,702 s each on 16 vCPUs (AMD EPYC, Intel Xeon)."]}